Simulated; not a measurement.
{"formula": "KBa2ReN4", "space_group": "P2_1", "property": "band gap under pressure", "method": {"name": "r²SCAN, from cells of slightly less and more volume with the shape and atoms relaxed, at 0 K", "program": "dft", "known_error": "In our tests of r²SCAN on nine mostly stiff crystals without moments, the gap's dE/d ln V was on average 1.0 eV from the measured one and its dE/dP 7 meV per GPa, though a soft crystal's error per GPa can be many times that."}, "notes": ["The slopes leave out spin–orbit coupling, which can change them.", "The remaining notes are on the crystal's structure and ground state.", "The gap in r²SCAN is typically 20 to 30% too narrow, by our tests."], "caution": "Some of these results are doubtful; see the notes after them.", "values": {"gap_slope_with_pressure_meV_per_GPa": 3.7, "gap_slope_with_log_volume_eV": -0.18, "least_direct_gap_slope_with_log_volume_eV": 0.33, "hydrostatic_bulk_modulus_GPa": 49.8}, "structure": {"cell": {"a": 6.365, "b": 6.202, "c": 8.169, "beta": 97.92}, "sites": [["K", "2a", 0.2196, 0, 0.197], ["Ba", "2a", 0.2656, 0.4557, 0.4911], ["Ba", "2a", 0.287, 0.5218, 0.9922], ["Re", "2a", 0.2594, 0.981, 0.7242], ["N", "2a", 0.0441, 0.919, 0.8429], ["N", "2a", 0.1562, 0.0096, 0.5086], ["N", "2a", 0.4039, 0.2294, 0.7885], ["N", "2a", 0.4529, 0.7649, 0.7544]], "relaxed_in": "r²SCAN", "starting_structure": "a guess, made by putting other elements into another crystal's structure, and relaxing or resizing it with learned potentials"}, "ground_state": {"method": "r²SCAN", "program": "dft", "energy_above_hull_meV_per_atom": 0, "band_gap_eV": 2.99, "band_gap_with_spin_orbit_eV": 2.99, "magnetic_order": "none"}, "notes_on_the_results": {"notes": ["With 2% less and more volume (steps of 0.02 in ln V), and the shape and atoms relaxed, the pressure changes by +1.05 and −0.94 GPa, which is a bulk modulus of 49.8 GPa. Each 1% of volume changes a by 0.21%, b by 0.54% and c by 0.21%, and the angles too.", "The r²SCAN gap changes by +4 meV when squeezed and by −3 meV when stretched, so dE/d ln V is −0.18 eV and dE/dP is 3.7 meV per GPa.", "The least direct gap changes by −6 meV when squeezed and by +7 meV when stretched, so its dE/d ln V is 0.33 eV and its dE/dP is −6.7 meV per GPa.", "A slope of under 1 eV in the volume is within the method's error, so even its sign is unsure."]}, "run_times": {"this_property": ["r²SCAN relaxation in a fixed cell, 7 runs (16 atoms, 120 k-points): from 11 s (3 steps) to 81 s (6 steps) on 16 vCPUs, summing to 5.1 min.", "r²SCAN single point with band energies, 3 runs (16 atoms, 36 k-points): from 9 s (bands at 51 k-points) to 18 s (bands at 50 k-points) on 16 vCPUs, summing to 43 s.", "Together these used 94 vCPU-minutes."]}}